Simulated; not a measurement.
{"material": "amorphous Ge₅Te₆₆Se₂₉", "family": "selector and phase-change alloys", "design": {"base": "Te", "second": "Se", "second_percent": 29, "third": "Ge", "third_percent": 5, "fourth": null, "fourth_percent": 0}, "nominal_atomic_percent": {"Ge": 5.0, "Se": 29.0, "Te": 66.0}, "method": "One cell of this glass. A learned potential (a NEP) made a melt of about 100 atoms at 1400 K. The DFT code then cooled it on r²SCAN+rVV10's own forces, from 1200 to 300 K at 14 K/ps under 0.3 GPa, at Γ, with large-core PAW datasets, a cutoff of 300 eV, a smearing of 0.15 eV, steps of 10 fs and a loose convergence of the electrons. It then relaxed the atoms and the volume at 0 K, with its usual datasets. One cell's values scatter about the glass's. The load was chosen to bring six trial glasses near their measured densities when a learned potential cooled them. So fast a quench leaves more disorder than a real glass has, and the composition may really crystallise or unmix. The DFT code calculated the cells in r²SCAN+rVV10 at Γ, without spin. A cell counts as relaxed if no force is over 0.15 eV/Å. A learned potential proposes how the ions follow a strain or a field, and directions in which it slides are pinned. That can leave one cell's modulus a fifth too high. The moduli are Voigt's averages, an upper bound. Neighbours are counted within 0.4 Å of the sum of their covalent radii but not across four-membered rings, and their means are over the atoms. The mean bond length averages each kind of bond's median. The formation energy is from the elements' crystals, in the same build and at the same cutoff but on their own k-meshes, with no correction. The electrons' responses are plain r²SCAN's. ε∞ and the Born charges are by perturbation theory, on a shifted 2×2×2 mesh. The spectrum is the DFT code's, of independent electrons on a 2×2×2 mesh, with the empty bands raised by HSE06's shift. Tauc's line is fitted where α is 100,000 to 400,000 per cm. The index is at 1550 nm, from that spectrum alone. The index leaves out the defects' absorption, below the Tauc gap or under 0.25 eV in r²SCAN. From that cut up to the foot of the range of Tauc's fit, or to 0.2 eV above the cut if that is higher, ε₂ is capped by a curve of Tauc's form, (1 − cut/E)², which is scaled to meet the spectrum there, so that ε₂ falls to zero with no step. That shape is a choice. The cut, and the share of ε₂ that the cap keeps, are the whole glass's. A nearly gapless cell's index can be a fifth from the others'. In plain r²SCAN this cell's gap is 0.84 eV at Γ, but 0.63 eV on the spectrum's mesh, so a gap at Γ overstates its band gap.", "check_against_measurements": "None of these values has been checked against measurements.", "atoms_in_the_cell": {"Ge": 5, "Se": 29, "Te": 66}, "density_g_per_cm3": 5.168, "youngs_modulus_gpa": null, "mean_coordination": 2.16, "mean_bond_length_angstrom": 2.651, "formation_energy_ev_per_atom": 0.065, "static_dielectric_constant": 21.225, "refractive_index": 3.694, "tauc_gap_ev": 0.946, "bulk_modulus_gpa": null, "shear_modulus_gpa": null, "electronic_dielectric_constant": 12.829, "hse06_gap_between_levels_at_gamma_ev": 1.192, "failures": [], "structure_relaxed_by_dft": {"cubic_cell_side_angstrom": 15.267, "positions_angstrom": {"Ge": [[8.332, 6.914, 14.888], [7.397, 12.229, 12.494], [4.581, 6.779, 15.183], [3.297, 7.334, 3.229], [10.194, 15.159, 14.211]], "Se": [[10.754, 12.97, 14.976], [10.286, 8.069, 14.17], [8.041, 0.488, 14.904], [11.653, 14.979, 5.993], [5.5, 6.495, 3.219], [11.757, 1.514, 15.011], [1.877, 5.584, 3.977], [5.557, 9.252, 5.645], [7.24, 2.108, 9.604], [3.768, 7.922, 13.08], [0.064, 9.396, 3.926], [2.525, 0.722, 11.407], [8.97, 2.178, 5.022], [9.518, 5.191, 9.038], [7.523, 6.19, 9.843], [8.516, 8.457, 6.794], [10.415, 3.31, 14.318], [14.771, 13.14, 13.477], [2.713, 12.63, 15.059], [8.198, 5.436, 12.996], [12.876, 0.15, 11.515], [14.209, 12.27, 1.645], [10.115, 8.574, 3.076], [6.577, 8.425, 0.032], [5.738, 2.886, 2.524], [7.273, 14.589, 11.806], [2.773, 8.129, 1.087], [6.855, 12.461, 14.837], [8.575, 5.672, 1.603]], "Te": [[10.298, 10.602, 4.827], [8.373, 3.056, 0.685], [8.238, 14.091, 2.891], [13.351, 1.546, 9.313], [14.17, 7.507, 2.632], [0.36, 5.391, 14.062], [5.464, 3.666, 4.852], [13.266, 5.842, 9.418], [14.447, 0.802, 2.674], [1.535, 13.053, 4.554], [10.224, 15.005, 11.543], [3.033, 6.517, 7.03], [1.378, 3.745, 9.494], [3.846, 4.166, 8.345], [4.792, 11.044, 15.224], [5.864, 1.199, 6.271], [6.513, 7.023, 7.63], [10.382, 12.959, 6.994], [9.307, 8.713, 11.839], [14.263, 11.452, 7.028], [10.883, 5.599, 3.553], [14.194, 3.696, 12.443], [1.319, 1.264, 13.614], [11.041, 1.435, 7.89], [14.871, 13.421, 10.944], [9.845, 11.433, 11.86], [0.591, 9.037, 9.427], [2.383, 3.786, 2.132], [10.855, 13.669, 2.177], [7.313, 14.874, 9.183], [12.188, 8.453, 9.111], [11.946, 5.177, 11.833], [11.855, 5.486, 6.17], [12.401, 12.359, 8.827], [9.001, 10.033, 8.766], [5.89, 4.309, 13.076], [12.914, 8.995, 6.501], [5.141, 15.106, 3.956], [13.873, 13.594, 3.883], [2.13, 11.784, 10.989], [4.341, 5.943, 11.513], [3.508, 1.409, 15.252], [7.773, 11.75, 4.424], [3.254, 8.372, 9.114], [15.132, 7.636, 11.718], [2.829, 14.768, 8.085], [0.47, 14.68, 6.7], [1.052, 10.901, 1.996], [3.094, 12.058, 8.332], [12.15, 8.959, 1.573], [6.513, 8.912, 3.259], [5.71, 10.588, 11.352], [13.699, 10.854, 13.79], [6.555, 11.417, 8.855], [4.371, 12.704, 5.04], [3.855, 13.886, 11.791], [10.721, 2.756, 3.139], [2.734, 14.478, 1.559], [14.597, 5.941, 6.449], [0.779, 9.376, 13.662], [13.249, 2.414, 4.498], [9.583, 3.024, 10.442], [3.017, 9.234, 5.033], [8.003, 4.342, 6.035], [0.092, 3.286, 7.081], [15.097, 3.889, 1.114]]}}, "notes_on_the_results": {"why_null": "Values of youngs_modulus_gpa, bulk_modulus_gpa and shear_modulus_gpa that aren't known to be sound are left out."}, "run_times": ["melt and quench on a learned NEP in LAMMPS, and an anneal on PET-MAD-S 1.6, of which only 4 hot melts are used here, 6 runs (100 atoms): 612 to 1,375 s each on 4 vCPUs (AMD EPYC, Intel Xeon).", "r²SCAN+rVV10 dynamics in the DFT code, for one of a quench's four stages, 16 runs (100 atoms): 167 to 290 s each on one H100.", "r²SCAN+rVV10 relaxation, 4 runs (100 atoms): 210 to 866 s each on 8 vCPUs (Intel Xeon).", "r²SCAN optical spectrum and HSE06 levels in the DFT code, 4 runs (100 atoms): 338 to 988 s each on 16 vCPUs (Intel Xeon).", "r²SCAN+rVV10 elastic constants in the DFT code, with the ions' moves proposed by the learned potential PET-MAD-S 1.6, 4 runs (100 atoms): 216 to 552 s each on 16 vCPUs (AMD EPYC, Intel Xeon).", "r²SCAN response to a field in the DFT code, 3 runs (100 atoms): 27 to 47 s each on one H100.", "r²SCAN+rVV10 force constants in the DFT code, along moves proposed by the learned potential PET-MAD-S 1.6, 3 runs (100 atoms): 172 to 439 s each on 16 vCPUs (AMD EPYC, Intel Xeon)."]}